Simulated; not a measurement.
{"formula": "Li6Be3(BO3)4", "space_group": "P-1", "property": "effective masses", "method": {"name": "r²SCAN without spin–orbit coupling or phonons, as the bare bands' conductivity masses, averaged over each edge's carriers at 300 K", "program": "The DFT code and BoltzTraP2 26.3.1", "known_error": "We have no test on bands as narrow as its holes', whose masses depend strongly on the functional, and whose real carriers often hop as small polarons, while in our tests the electrons' masses of 12 semiconductors were 8% off HSE06's."}, "notes": ["A carrier's mass is the harmonic mean over directions.", "The distance to the next band is the least at one k-point, among the states within 0.1 eV of the edge.", "Values are capped at 50 mₑ. A heavier mass is only rough, and the interpolation's noise can make it far too light.", "Coordinates of k are in the reciprocal axes of the conventional cell.", "The remaining notes are on the crystal's structure and ground state.", "The gap in r²SCAN is typically 20 to 30% too narrow, by our tests."], "values": {"electron_mass_mₑ": 0.76, "electron_masses_by_direction_mₑ": {"at 7° from the normal to the ac plane": 0.56, "at 4° from a": 0.86, "at 15° from c": 1.0}, "electron_density_of_states_mass_mₑ": 0.76, "effective_density_of_conduction_states_at_300_K_per_cm3": 1.7e+19, "conduction_bottom_at": "Γ", "distance_to_the_next_conduction_band_eV": 0.76, "hole_mass_mₑ": 7.5, "hole_masses_by_direction_mₑ": {"at 29° from [101]": 4.7, "at 17° from [10−1]": 5.8, "at 2° from the normal to the ac plane": "over 50"}, "hole_density_of_states_mass_mₑ": 8.8, "effective_density_of_valence_states_at_300_K_per_cm3": 6.5e+20, "valence_top_at": "zone-boundary point k = (0.5, −0.5, 0)", "distance_to_the_next_valence_band_eV": 0.0}, "structure": {"cell": {"a": 4.647, "b": 8.99, "c": 11.304, "alpha": 105.11, "beta": 101.41, "gamma": 103.43}, "sites": [["Li", "2i", 0.1098, 0.122, 0.4206], ["Li", "2i", 0.2073, 0.6187, 0.1651], ["Li", "2i", 0.2293, 0.9171, 0.2175], ["Li", "2i", 0.2618, 0.1012, 0.0655], ["Li", "2i", 0.2917, 0.3803, 0.5426], ["Li", "2i", 0.3669, 0.5457, 0.811], ["Be", "2i", 0.1565, 0.7344, 0.9394], ["Be", "2i", 0.2699, 0.1881, 0.7044], ["Be", "2i", 0.3542, 0.7267, 0.6462], ["B", "2i", 0.1781, 0.3872, 0.2996], ["B", "2i", 0.2462, 0.9404, 0.8097], ["B", "2i", 0.2753, 0.7937, 0.4224], ["B", "2i", 0.2859, 0.3016, 0.9369], ["O", "2i", 0.0146, 0.7229, 0.0571], ["O", "2i", 0.0186, 0.3297, 0.3765], ["O", "2i", 0.0218, 0.1978, 0.584], ["O", "2i", 0.034, 0.4185, 0.1939], ["O", "2i", 0.1179, 0.0299, 0.7441], ["O", "2i", 0.1428, 0.9042, 0.9083], ["O", "2i", 0.3627, 0.3448, 0.836], ["O", "2i", 0.4001, 0.8096, 0.3244], ["O", "2i", 0.4462, 0.7668, 0.5241], ["O", "2i", 0.4864, 0.8899, 0.7768], ["O", "2i", 0.4944, 0.4156, 0.3299], ["O", "2i", 0.495, 0.279, 0.0288]], "relaxed_in": "r²SCAN", "starting_structure": "a measured one from the Crystallography Open Database"}, "ground_state": {"method": "r²SCAN", "program": "dft", "energy_above_hull_meV_per_atom": 0, "magnetic_order": "none"}, "notes_on_the_results": {"notes": ["Holes, whose edge lies at the zone-boundary point k = (0.5, −0.5, 0): 4.66 mₑ at 29° from [101], 5.78 at 17° from [10−1] and 76 at 2° from the normal to the ac plane, with a harmonic mean of 7.49. Their density-of-states mass, with all bands and valleys, is 8.80 mₑ. At the edge's own wavevector, the next band lies 0.07 eV lower. Among the states within 0.1 eV of the edge, that vertical distance falls to zero."]}, "run_times": {"this_property": ["r²SCAN single point with band energies, 6 runs (50 atoms, 30 k-points): from 10 s (bands at 1 k-point) to 42 s (bands at 320 k-points) on 16 vCPUs (AMD EPYC), summing to 3.0 min.", "BoltzTraP2, band interpolation and Boltzmann transport (50 atoms, 7 bands, 606 irreducible k-points): 7 s on 4 vCPUs (AMD EPYC).", "Together these used 49 vCPU-minutes."]}}